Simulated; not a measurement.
{"material": "amorphous AlBO₃ on InAs", "family": "amorphous insulators on silicon, germanium and other cubic channels", "design": {"channel": "InAs", "host": "B", "guest": "Al", "share": 0.5, "nitrogen": 0}, "what": "one cell of amorphous AlBO₃", "formula": "Al26B26O78", "method": "Quenched from the melt with the learned potential PET-MAD, which also gave the vibrations, and relaxed with its cell in r²SCAN (our DFT code). The gap with vibrations is from one snapshot, so its difference from the gap at rest is noisy. A gap is at Γ. It passes over one filled level for every 20 anions, and up to as many empty ones that are spread over fewer than ten atoms. The optical permittivity is from r²SCAN in VASP.", "check_against_measurements": {"summary": "This method failed its check, against internal photoemission from one group on 12 channels and photoemission from seven groups on silicon. Between channels, a change in the insulator's conduction edge over the channel's valence edge was 0.68 eV off (root mean square), where 0.5 was allowed and predicting no change gives 0.70. A change of insulator was 0.69 eV off for electrons, against 0.64, and 0.87 for holes, against 0.92. Without silica, both were about twice as far off as predicting no change. Against internal photoemission, the conduction edges of insulators other than silica lay 0.5 eV too low on silicon, on average, and 0.5 eV too high on germanium. Barriers for holes were 0.7 eV too high on average, and Al₂O₃'s and HfO₂'s on silicon 0.9 to 2.3 eV too high. Nine of the alloy channels weren't compared, SiGe among them. The channel's gap, which the barrier for electrons subtracts, is unchecked, as are the density, the permittivity and the bonds.", "properties": {}}, "caveats": ["By our own rule, a cell is partly crystallised if its cations' strongest Bragg peak is over half a perfect crystal's. Glassy ones have 0.15 to 0.4 of it, and some lie between.", "The hybrid's gaps of these glasses can miss those of real films by about 2 eV either way. Silica's is 9.9 eV against a measured 8.9 (Afanas'ev and Stesmans, 2000)."], "quench_ps": 14.4, "partly_crystallised": false, "density_g_cm3": 2.232, "optical_permittivity_zz": 2.28, "gap_ev": {"r2scan": 5.002, "hse06": 6.108, "dielectric_dependent_pbe0": 8.778, "dielectric_dependent_pbe0_with_vibrations": 8.214}, "cations": {"Al": {"anions_around": 4.346, "median_bond_angstrom": 1.794}, "B": {"anions_around": 3.0, "median_bond_angstrom": 1.365}}, "largest_force_left_ev_angstrom": 0.06, "structure_from_learned_potential": {"lattice_angstrom": [[11.855, 0.0, 0.0], [0.0, 11.855, 0.0], [0.0, 0.0, 11.855]], "sites_fractional": [["Al", 0.8606, 0.0817, 0.6903], ["B", 0.1323, 0.8592, 0.9553], ["B", 0.1178, 0.4211, 0.9781], ["O", 0.023, 0.6095, 0.3357], ["O", 0.468, 0.4548, 0.2635], ["B", 0.7795, 0.5872, 0.913], ["Al", 0.8959, 0.6697, 0.381], ["O", 0.8299, 0.5464, 0.3186], ["B", 0.4742, 0.6378, 0.5731], ["O", 0.1171, 0.1772, 0.3723], ["O", 0.7017, 0.3989, 0.2678], ["B", 0.1925, 0.1957, 0.2882], ["O", 0.7578, 0.7907, 0.5525], ["O", 0.6755, 0.9511, 0.4053], ["B", 0.4326, 0.5294, 0.741], ["O", 0.6353, 0.5788, 0.3388], ["Al", 0.8951, 0.0786, 0.2376], ["O", 0.2349, 0.3129, 0.7172], ["O", 0.819, 0.5075, 0.8449], ["O", 0.8605, 0.1244, 0.3751], ["O", 0.0021, 0.4143, 0.969], ["O", 0.9714, 0.0435, 0.985], ["B", 0.4928, 0.0348, 0.9164], ["Al", 0.2526, 0.6296, 0.9247], ["B", 0.7894, 0.2419, 0.08], ["O", 0.9927, 0.2391, 0.5697], ["O", 0.201, 0.6645, 0.5865], ["B", 0.2604, 0.422, 0.7327], ["O", 0.8641, 0.8437, 0.8851], ["B", 0.6306, 0.7962, 0.0904], ["O", 0.5867, 0.4956, 0.0506], ["O", 0.664, 0.8342, 0.7505], ["Al", 0.9681, 0.465, 0.3051], ["O", 0.0952, 0.4068, 0.3831], ["O", 0.8386, 0.2345, 0.6913], ["O", 0.1843, 0.7596, 0.9878], ["B", 0.212, 0.6161, 0.6917], ["O", 0.311, 0.3504, 0.151], ["O", 0.7013, 0.1846, 0.0243], ["O", 0.4311, 0.9023, 0.4154], ["O", 0.5997, 0.0485, 0.1991], ["O", 0.1322, 0.8534, 0.5839], ["Al", 0.7474, 0.0661, 0.452], ["B", 0.3327, 0.0421, 0.7892], ["O", 0.8791, 0.8015, 0.3259], ["O", 0.9211, 0.4156, 0.6421], ["B", 0.7244, 0.2844, 0.7179], ["Al", 0.4049, 0.3144, 0.2577], ["Al", 0.3767, 0.7731, 0.3879], ["B", 0.9381, 0.3928, 0.0602], ["Al", 0.0274, 0.2762, 0.4312], ["Al", 0.1587, 0.6615, 0.3169], ["B", 0.4926, 0.9757, 0.4797], ["O", 0.25, 0.9864, 0.7366], ["O", 0.8142, 0.2018, 0.1881], ["O", 0.4406, 0.6518, 0.4602], ["O", 0.1243, 0.9301, 0.046], ["O", 0.5286, 0.2741, 0.1699], ["O", 0.8047, 0.0397, 0.8294], ["O", 0.9227, 0.8095, 0.1289], ["Al", 0.9496, 0.9641, 0.8642], ["O", 0.1695, 0.3236, 0.0127], ["O", 0.6766, 0.645, 0.886], ["Al", 0.5657, 0.1481, 0.1051], ["Al", 0.781, 0.2691, 0.3253], ["O", 0.3244, 0.1889, 0.5891], ["O", 0.7467, 0.6214, 0.6642], ["O", 0.1895, 0.5021, 0.6922], ["Al", 0.3395, 0.2444, 0.4586], ["Al", 0.7177, 0.8966, 0.8714], ["O", 0.0211, 0.0396, 0.1792], ["Al", 0.4132, 0.7221, 0.1152], ["Al", 0.4872, 0.5801, 0.334], ["O", 0.6679, 0.1965, 0.4137], ["O", 0.6089, 0.0056, 0.8981], ["O", 0.1606, 0.222, 0.1814], ["O", 0.5442, 0.7095, 0.6213], ["O", 0.9883, 0.0093, 0.721], ["B", 0.8772, 0.8501, 0.2246], ["O", 0.9646, 0.4229, 0.1656], ["B", 0.184, 0.7654, 0.536], ["O", 0.3813, 0.6268, 0.0016], ["Al", 0.8071, 0.4873, 0.7024], ["Al", 0.6663, 0.8912, 0.604], ["O", 0.8158, 0.9543, 0.2177], ["B", 0.721, 0.5107, 0.3112], ["B", 0.549, 0.1859, 0.4179], ["O", 0.7656, 0.0251, 0.5945], ["O", 0.5066, 0.5897, 0.8065], ["Al", 0.8477, 0.768, 0.0136], ["O", 0.7012, 0.3855, 0.6789], ["O", 0.085, 0.8796, 0.8525], ["Al", 0.1223, 0.9307, 0.7077], ["Al", 0.5379, 0.5986, 0.9599], ["O", 0.477, 0.1148, 0.9937], ["Al", 0.5783, 0.4155, 0.1684], ["O", 0.3608, 0.4533, 0.7876], ["Al", 0.6276, 0.6835, 0.744], ["O", 0.1638, 0.73, 0.1892], ["O", 0.8392, 0.3292, 0.0328], ["O", 0.6591, 0.2173, 0.7802], ["O", 0.4135, 0.9849, 0.8516], ["B", 0.0374, 0.0083, 0.0716], ["O", 0.883, 0.6416, 0.5229], ["O", 0.3209, 0.8342, 0.1155], ["B", 0.2085, 0.445, 0.3887], ["O", 0.1711, 0.5162, 0.9511], ["O", 0.4295, 0.5447, 0.6261], ["O", 0.2402, 0.543, 0.3396], ["O", 0.4802, 0.2774, 0.401], ["O", 0.2239, 0.7647, 0.4189], ["B", 0.3003, 0.2194, 0.6958], ["O", 0.3389, 0.1571, 0.7848], ["O", 0.2864, 0.3793, 0.4387], ["O", 0.4196, 0.6952, 0.262], ["Al", 0.6678, 0.9394, 0.2612], ["O", 0.4941, 0.0898, 0.4439], ["O", 0.7098, 0.8396, 0.0162], ["Al", 0.6946, 0.1282, 0.8858], ["O", 0.5442, 0.7352, 0.044], ["B", 0.2179, 0.2998, 0.114], ["O", 0.5361, 0.9512, 0.5817], ["O", 0.3077, 0.1976, 0.3167], ["B", 0.7961, 0.6888, 0.5782], ["O", 0.248, 0.6729, 0.7832], ["O", 0.8353, 0.6254, 0.0053], ["B", 0.218, 0.787, 0.1102], ["B", 0.9248, 0.3051, 0.6321], ["O", 0.9016, 0.34, 0.3738], ["O", 0.6349, 0.8098, 0.2012]]}, "structure_after_r2scan": {"lattice_angstrom": [[11.862, 0.075, 0.173], [0.075, 11.879, 0.082], [0.173, 0.082, 11.782]], "sites_fractional": [["Al", 0.8598, 0.0811, 0.6891], ["B", 0.1325, 0.8628, 0.9558], ["B", 0.1235, 0.4244, 0.9757], ["O", 0.0233, 0.6054, 0.3268], ["O", 0.4676, 0.4624, 0.2688], ["B", 0.7804, 0.5859, 0.9137], ["Al", 0.8953, 0.6654, 0.3741], ["O", 0.8308, 0.5425, 0.3155], ["B", 0.4792, 0.6417, 0.576], ["O", 0.1191, 0.1721, 0.36], ["O", 0.7004, 0.3984, 0.2696], ["B", 0.1994, 0.1841, 0.2754], ["O", 0.7626, 0.7939, 0.5556], ["O", 0.6733, 0.9516, 0.4099], ["B", 0.4384, 0.5295, 0.745], ["O", 0.6374, 0.5815, 0.3363], ["Al", 0.8906, 0.0784, 0.2357], ["O", 0.2453, 0.3138, 0.7157], ["O", 0.8191, 0.5042, 0.8463], ["O", 0.8577, 0.123, 0.3747], ["O", 0.0094, 0.4058, 0.9624], ["O", 0.9664, 0.0433, 0.985], ["B", 0.4894, 0.0367, 0.9234], ["Al", 0.2549, 0.6337, 0.9289], ["B", 0.7872, 0.2413, 0.0782], ["O", 0.9945, 0.2369, 0.5634], ["O", 0.1969, 0.6643, 0.5927], ["B", 0.2695, 0.4211, 0.7368], ["O", 0.8613, 0.8445, 0.8809], ["B", 0.6281, 0.7975, 0.0949], ["O", 0.5892, 0.4959, 0.0534], ["O", 0.661, 0.8354, 0.7536], ["Al", 0.969, 0.4612, 0.2981], ["O", 0.0954, 0.4013, 0.3745], ["O", 0.8374, 0.2339, 0.6866], ["O", 0.1881, 0.7652, 0.9894], ["B", 0.2158, 0.6157, 0.6974], ["O", 0.3017, 0.3642, 0.1609], ["O", 0.6969, 0.1882, 0.0261], ["O", 0.4256, 0.9036, 0.4265], ["O", 0.5964, 0.0547, 0.2068], ["O", 0.1357, 0.8567, 0.5874], ["Al", 0.7455, 0.0646, 0.4548], ["B", 0.3345, 0.0401, 0.7922], ["O", 0.8744, 0.7977, 0.3203], ["O", 0.924, 0.4133, 0.6405], ["B", 0.7242, 0.2862, 0.7165], ["Al", 0.3941, 0.3282, 0.2688], ["Al", 0.3739, 0.7766, 0.3925], ["B", 0.9415, 0.386, 0.0537], ["Al", 0.0286, 0.27, 0.4218], ["Al", 0.1594, 0.6603, 0.3181], ["B", 0.487, 0.9763, 0.4882], ["O", 0.2496, 0.9854, 0.7459], ["O", 0.81, 0.2018, 0.1875], ["O", 0.4436, 0.6577, 0.4641], ["O", 0.1251, 0.9356, 0.0443], ["O", 0.5199, 0.2804, 0.1736], ["O", 0.8021, 0.0415, 0.8306], ["O", 0.9212, 0.8121, 0.1218], ["Al", 0.9461, 0.9649, 0.8648], ["O", 0.1853, 0.3305, 0.0048], ["O", 0.6779, 0.6452, 0.8879], ["Al", 0.5575, 0.1533, 0.1122], ["Al", 0.7798, 0.2682, 0.326], ["O", 0.3026, 0.1788, 0.5815], ["O", 0.7505, 0.6226, 0.6661], ["O", 0.196, 0.5019, 0.701], ["Al", 0.3372, 0.2194, 0.4476], ["Al", 0.715, 0.8985, 0.8721], ["O", 0.0189, 0.0428, 0.1781], ["Al", 0.4117, 0.7246, 0.1177], ["Al", 0.4898, 0.5868, 0.336], ["O", 0.6643, 0.1939, 0.4167], ["O", 0.6061, 0.0081, 0.9014], ["O", 0.1732, 0.2124, 0.1663], ["O", 0.5491, 0.712, 0.6224], ["O", 0.9885, 0.0114, 0.7208], ["B", 0.8741, 0.8501, 0.2195], ["O", 0.965, 0.4171, 0.1592], ["B", 0.1825, 0.7653, 0.5405], ["O", 0.3821, 0.6295, 0.0054], ["Al", 0.8097, 0.4867, 0.7028], ["Al", 0.6646, 0.891, 0.6056], ["O", 0.8124, 0.9552, 0.2159], ["B", 0.7214, 0.5096, 0.3094], ["B", 0.546, 0.185, 0.4203], ["O", 0.7641, 0.0243, 0.5974], ["O", 0.5098, 0.59, 0.8098], ["Al", 0.8464, 0.7674, 0.0101], ["O", 0.7032, 0.3888, 0.6775], ["O", 0.0816, 0.8787, 0.8546], ["Al", 0.1238, 0.9335, 0.7109], ["Al", 0.5396, 0.5991, 0.9634], ["O", 0.473, 0.1161, 0.0013], ["Al", 0.5762, 0.4162, 0.1728], ["O", 0.3679, 0.4512, 0.7913], ["Al", 0.6298, 0.6847, 0.7462], ["O", 0.1688, 0.7344, 0.192], ["O", 0.8425, 0.3245, 0.0275], ["O", 0.6575, 0.2208, 0.7813], ["O", 0.4108, 0.9854, 0.8615], ["B", 0.0356, 0.0115, 0.0699], ["O", 0.8843, 0.6403, 0.5179], ["O", 0.3231, 0.8402, 0.1128], ["B", 0.2083, 0.4366, 0.375], ["O", 0.1657, 0.5271, 0.9581], ["O", 0.4359, 0.5473, 0.6295], ["O", 0.2396, 0.5413, 0.3441], ["O", 0.4772, 0.2753, 0.4026], ["O", 0.2217, 0.7625, 0.4216], ["B", 0.2995, 0.2145, 0.6897], ["O", 0.348, 0.1535, 0.7752], ["O", 0.2901, 0.3598, 0.4036], ["O", 0.4173, 0.7004, 0.2658], ["Al", 0.664, 0.9429, 0.2648], ["O", 0.4858, 0.0913, 0.4497], ["O", 0.7078, 0.8397, 0.018], ["Al", 0.6904, 0.1305, 0.8881], ["O", 0.546, 0.7322, 0.0507], ["B", 0.2244, 0.3033, 0.11], ["O", 0.5339, 0.953, 0.5883], ["O", 0.3131, 0.1785, 0.3044], ["B", 0.7995, 0.6903, 0.5777], ["O", 0.2562, 0.6729, 0.7851], ["O", 0.8362, 0.6248, 0.004], ["B", 0.2211, 0.7927, 0.11], ["B", 0.926, 0.3032, 0.6273], ["O", 0.9019, 0.3361, 0.3693], ["O", 0.6284, 0.8157, 0.2056]]}, "run_times": ["r²SCAN and HSE06 on the channel's crystal in our DFT code (8 atoms): 52 s on 16 vCPUs (AMD EPYC).", "melt, quench and vibrations of the glass with PET-MAD, 6 runs (130 atoms): 977 to 2,703 s each on 4 vCPUs (AMD EPYC, Intel Xeon).", "r²SCAN relaxation of the glass in our DFT code, 6 runs (130 atoms): 220 to 573 s each on 16 vCPUs (AMD EPYC, Intel Xeon).", "levels of the glass in our DFT code, once with HSE06 and twice with dielectric-dependent PBE0, 6 runs (130 atoms): 246 to 554 s each on 16 vCPUs (AMD EPYC, Intel Xeon).", "melt and quench of the insulator on the channel with PET-MAD, 10 runs (290 atoms): 828 to 1,614 s each on 16 vCPUs (AMD EPYC, Intel Xeon).", "r²SCAN relaxation of the stack in our DFT code, 10 runs (290 atoms): 211 to 567 s each on 16 vCPUs (AMD EPYC, Intel Xeon)."]}